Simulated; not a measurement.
{"film": "amorphous InGaZnO₄", "gas": "CH₃OH", "bond": "Ga–O", "reaction": "Ga–O + CH₃OH → Ga–OCH₃ + H–O", "method": "Plane-wave PAW DFT in VASP 6.6.1, at Γ, in fixed periodic cells with one molecule and no spin. The learned potential PET-MAD, with D3(BJ), proposed paths from each bond's roomiest sides, chose the bonds that DFT repeats, and chose the optimiser's steps. r²SCAN+rVV10 converged every minimum and saddle on its own forces at 400 eV, and relaxed down both sides of each saddle. Vibrations, and the energies that an outcome or a doubt quotes, are also at those settings. The other energies are single points at those structures, at 600 eV and with harder PAW datasets for most non-metals, in r²SCAN+rVV10, r²SCAN, rev-vdW-DF2 and PBE0-D3(BJ), of which the last three may prefer other structures. The top and the products were also tried as a triplet and with opposed spins, in r²SCAN+rVV10.", "cells": "The film is modelled by 6 periodic cells, with no surface, which were chosen from 8 for a low energy and a wide gap. First the learned potential PET-MAD-S 1.6 quenched them from the melt at a median of about 60 K/ps, with springs to keep hot anions from pairing. r²SCAN, in an earlier build of our DFT code, then aged each by keeping whichever of over 100 local disturbances lowered it, and r²SCAN+rVV10 relaxed it to zero stress. This record uses 3 of them, with their atoms relaxed again in VASP.", "atoms_in_a_cell": {"Ga": 15, "In": 15, "O": 60, "Zn": 15}, "check_against_measurements": "These reactions missed our check against the literature, which is thin, and covers only H₂O and H₂ at Si–O, Ge–O, Si–Si and Si–N. With zero-point energies, r²SCAN+rVV10's lowest energies of reaction were 0.5 to 1.6 eV under four measured enthalpies, in silica, a sodium silicate and amorphous silicon, with one sign right. That mean error of 1.1 eV, or 530% of their size, misses both our first mark of 35% and the looser 0.3 eV that replaced it. Looking afterwards, we found each measured value between our lowest and typical ones, so these quickly made cells' most strained bonds are probably weaker than those that such measurements see. Only two of three measured orders were right, as H₂ came out harder to free from silicon than from its nitride. Two barriers met their mark of 25% on average, which says little: H₂'s release from silicon was 36% too high, and SiO₂'s typical barrier for H₂O matched a value that a model only extrapolates from the growth of cracks.", "known_errors": "In 14 such reactions of small molecules, all four functionals put the top too low against CCSD(T), by 0.16 to 0.23 eV on average (12 to 18%). So their agreement doesn't bound the error, and a rate may be 10³ to 10⁴ times too high at 25 °C, though tunnelling would raise the true one. Their energies of reaction were 0.03 to 0.05 eV off (4 to 8%). At 26 bonds in films, none of them a sulphide or selenide, our second DFT code agreed in r²SCAN+rVV10 to about 0.01 eV (1 to 2%). So did a 2×2×2 mesh, but for In₂O₃ and silicon's Si–Si, where it was 0.05 to 0.08 eV higher (3 to 13%). The search can miss the molecule's lowest pose near a bond, which leaves a barrier too low. The rest is by the learned potential. In a cell twice as wide, tops moved by 0.05 eV on average (3%) and products by 0.08 eV (13%), mostly down. The choice of random bonds leaves a typical value unsure by about 0.2 eV (11% of a top, and 27% of an energy of reaction), and a lowest value depends on these cells' few most strained bonds. The search is less sure in a film with a metal. In three of six such cases, twice the effort found a top or products 0.3 to 0.4 eV lower (about half the lowest values' mean size). It moved medians by up to 0.4 eV (45% of their mean size) for H₂O, and by up to 1.9 eV (160%) for HBr in Al₂O₃, so a large molecule's typical values in a dense film mean little.", "definitions": "The molecule H–Y splits across one of the film's bonds M–X, to give M–Y and X–H. Here M is Ga, X is O, and Y is the molecule's O. At a metal, Y usually ends among several cations, of which M is only one and needn't be the nearest, so a film's different bonds can give much the same products. Energies over the free gas include the strain of making room in a cell of fixed volume, which a surface would spare, and which can outweigh the bonds' own energies in a dense film or for a large molecule. The molecule reacts alone, inside the film. A second molecule, a surface, a charge or a radical can lower the barrier greatly. Other reactions, as where H goes to an atom that isn't bonded to M, weren't searched, and may be easier or end lower. These products too may lie lower once they have moved further apart. The top is the path's highest saddle, and the barrier counts from the lowest minimum found before it, which is usually the intact molecule near the bond or bound to M. Its way through the film to that minimum isn't included, and may be the slower step. The potential also proposed other forms of the molecule and of the products near the path's two ends, and the ways between those and the path weren't followed. The energy of reaction is that of the products' lowest form found. Where the film relaxed lower once the gas was taken away, energies count from that. Rates are for one bond, by harmonic transition-state theory, with no tunnelling or back reaction. Only the molecule, M, X and X's own H vibrate, none more softly than 60 cm⁻¹. A prefactor goes with the barrier as given, and so holds the zero-point term. The rate at 1 bar is the rate once there times the chance that a molecule is there, in equilibrium with an ideal gas, and free energies have each gas at 1 bar. The film needn't last at these temperatures.", "search": "The cells have 200 such bonds. The potential searched 24 at random, and 24 more whose tops or products were their cell's lowest in a quicker look at the rest. At the random ones it found the molecule falling apart once it was put there at 8, the molecule splitting at another bond first at 6, a saddle at 5, products that didn't last at 3 and other bonds reacting too or instead at 2. Those counts aren't DFT's.", "summary_eV": {"the lowest top over the free gas": {"r²SCAN+rVV10": 0.56, "r²SCAN": 1.12, "rev-vdW-DF2": 0.93, "PBE0-D3(BJ)": 0.73, "note": "Of the 6 bonds studied, the molecule falls apart from a start with the bond already open at 1 and falls apart with no barrier once it's put there at 1. The lowest start from which it falls apart lies about 2.1 eV over the free gas, in r²SCAN+rVV10. By the potential, the molecule splits at another bond first at 6 of 24 random bonds, so it may have easier ways to react."}, "the barrier at the bond with the lowest top": {"r²SCAN+rVV10": 0.2, "r²SCAN": 0.21, "rev-vdW-DF2": 0.15, "PBE0-D3(BJ)": 0.24, "note": "Of the 6 bonds studied, the molecule falls apart from a start with the bond already open at 1 and falls apart with no barrier once it's put there at 1. By the potential, the molecule splits at another bond first at 6 of 24 random bonds, so it may have easier ways to react."}, "the lowest energy of reaction": {"r²SCAN+rVV10": -0.08, "r²SCAN": 0.49, "rev-vdW-DF2": 0.36, "PBE0-D3(BJ)": 0.1}, "a typical top over the free gas": {"note": "Of the 3 typical bonds studied, the molecule falls apart from a start with the bond already open at 1 and falls apart with no barrier once it's put there at 1."}, "a typical barrier": {"note": "None is given at a metal, where it would mostly measure dragging a bound molecule from another cation to a crowded bond."}, "a typical energy of reaction": {"r²SCAN+rVV10": 1.68, "r²SCAN": 2.24, "rev-vdW-DF2": 2.13, "PBE0-D3(BJ)": 1.87, "note": "It's over 3 bonds. The potential found a path of this reaction's own at only 13 of 24 random bonds. M and X stay bonded at 2 of them. A doubt at one of them: With the gas taken from the path's start, the film relaxes to a form 1.30 eV over its first, so energies over the bare film may be too high by as much. A doubt at one of them: With the gas taken from the path's start, the film relaxes to a form 0.67 eV over its first, so energies over the bare film may be too high by as much, and the barrier off by as much."}}, "methods_agree_on": {"the sign of the lowest energy of reaction": false, "the sign of a typical energy of reaction": true, "the order of the bonds' tops": true, "the order of their energies of reaction": false}, "bonds": [{"cell": 1, "atoms_M_and_X": [8, 60], "chosen_for": "being typical", "outcome": "With the bond already open, the molecule falls apart. It was let go from a structure that the potential had relaxed with the molecule held together, which is no minimum, and which r²SCAN+rVV10 at 400 eV puts about 2.1 eV over the free gas. The products' lowest form is 0.37 eV under the path's own end.", "over_the_free_gas_and_the_bare_film_eV": {"products": {"r²SCAN+rVV10": 1.32, "r²SCAN": 1.87, "rev-vdW-DF2": 1.85, "PBE0-D3(BJ)": 1.42}}, "r²SCAN+rVV10": {"zero-point_energies_to_add_eV": {"products": 0.08}, "bare_film": {"M's_neighbours_Å": "O 1.81, O 1.98, O 1.99, O 2.01, O 2.01", "X's_neighbours_Å": "Ga 1.89, Ga 2.01, Zn 2.12, Zn 2.26", "angles_at_X_from_M_degrees": [89, 106, 126], "distances_Å": {"M–X": 2.01}, "Bader_charges": {"M": 1.92, "X": -1.31}, "gap_at_Γ_eV": {"r²SCAN+rVV10": 1.49, "PBE0-D3(BJ)": 3.42}}, "products": {"distances_Å": {"M–X": 3.23, "M–Y": 1.88, "Y–H": 1.36, "X–H": 1.04}, "Bader_charges": {"M": 1.89, "X": -1.31, "Y": -1.23, "H": 0.66}, "Y's_neighbours_Å": "C 1.40, Ga 1.88", "other_bonds_changed": {"made": {"Ga–O": 6, "In–O": 6, "In–O(X)": 1, "O–Zn": 4}, "parted": {"Ga–O": 2, "Ga(M)–O": 1, "In–O": 3, "O–Zn": 7}}, "gap_at_Γ_eV": {"r²SCAN+rVV10": 1.47, "PBE0-D3(BJ)": 3.4}}, "atoms_about_M_in_the_products_Å": "Ga(M) 0.00 0.00 0.00; O 1.80 0.04 0.09; O -0.84 -1.50 -0.68; O -0.88 -0.07 1.63; O(Y) -0.82 1.27 -1.12; H(H) -0.15 1.00 -2.27; C -2.20 1.50 -1.07; H -2.79 0.58 -1.00; O -0.19 2.95 0.77; O(X) 0.57 1.01 -3.02; H -2.39 2.19 -0.22; O 1.72 -1.64 -2.24; H -2.52 2.03 -1.97; Ga 2.15 -0.05 -3.24; O -1.40 -1.01 -3.60; Zn -0.60 3.94 -0.81; Zn 1.64 2.66 -2.62; O 3.16 1.39 -2.56; In -0.44 0.48 -4.84; O -2.19 1.68 -4.21; O 1.73 0.47 -5.18; O 0.91 3.79 -4.01", "rates": {"25 °C": {"free_energy_of_reaction_eV": 1.98}, "400 °C": {"free_energy_of_reaction_eV": 2.75}, "900 °C": {"free_energy_of_reaction_eV": 3.74}}}, "doubts": ["Some of these results are doubtful; see the notes after them."], "notes_on_the_results": {"doubts": ["With the gas taken from the path's start, the film relaxes to a form 1.30 eV over its first, so energies over the bare film may be too high by as much."]}}, {"cell": 1, "atoms_M_and_X": [10, 41], "chosen_for": "being typical", "outcome": "The path has one saddle. The products' lowest form is 0.31 eV under the path's own end. M and X stay bonded in the products.", "over_the_free_gas_and_the_bare_film_eV": {"before the top": {"r²SCAN+rVV10": 1.88, "r²SCAN": 2.5, "rev-vdW-DF2": 2.0, "PBE0-D3(BJ)": 2.37}, "top": {"r²SCAN+rVV10": 2.66, "r²SCAN": 3.27, "rev-vdW-DF2": 2.92, "PBE0-D3(BJ)": 3.05}, "products": {"r²SCAN+rVV10": 1.83, "r²SCAN": 2.43, "rev-vdW-DF2": 2.12, "PBE0-D3(BJ)": 2.23}}, "barrier_eV": {"r²SCAN+rVV10": 0.79, "r²SCAN": 0.77, "rev-vdW-DF2": 0.92, "PBE0-D3(BJ)": 0.68}, "r²SCAN+rVV10": {"zero-point_energies_to_add_eV": {"before the top": 0.09, "top": 0.01, "products": 0.08}, "top's_imaginary_wavenumber_with_the_rest_of_the_film_held_per_cm": 353, "bare_film": {"M's_neighbours_Å": "O 1.84, O 1.86, O 1.91, O 2.00, O 2.09", "X's_neighbours_Å": "Ga 1.86, Ga 1.98, In 2.18, Zn 2.31", "angles_at_X_from_M_degrees": [91, 100, 158], "distances_Å": {"M–X": 1.86}, "Bader_charges": {"M": 1.92, "X": -1.32}, "gap_at_Γ_eV": {"r²SCAN+rVV10": 1.49, "PBE0-D3(BJ)": 3.42}}, "before the top": {"distances_Å": {"M–X": 2.03, "M–Y": 2.26, "Y–H": 1.03, "X–H": 3.41}, "Bader_charges": {"M": 1.97, "X": -1.27, "Y": -1.24, "H": 0.65}, "Y's_neighbours_Å": "H 1.03, C 1.42, Ga 2.26", "other_bonds_changed": {"made": {"Ga–O": 5, "In–O": 5, "In–O(X)": 1, "O–Zn": 6}, "parted": {"Ga–O": 1, "In–O": 5, "In–O(X)": 1, "O–Zn": 3}}, "gap_at_Γ_eV": {"r²SCAN+rVV10": 1.22, "PBE0-D3(BJ)": 3.13}}, "top": {"distances_Å": {"M–X": 2.0, "M–Y": 2.44, "Y–H": 1.16, "X–H": 1.24}, "Bader_charges": {"M": 1.96, "X": -1.29, "Y": -1.2, "H": 0.6}, "other_bonds_changed": {"made": {"Ga–O": 5, "In–O": 4, "O–Zn": 6}, "parted": {"Ga–O": 1, "In–O": 4, "In–O(X)": 1, "O–Zn": 3}}, "gap_at_Γ_eV": {"r²SCAN+rVV10": 1.15, "PBE0-D3(BJ)": 3.06}}, "products": {"distances_Å": {"M–X": 2.11, "M–Y": 1.96, "Y–H": 3.3, "X–H": 0.97}, "Bader_charges": {"M": 1.94, "X": -1.26, "Y": -1.23, "H": 0.6}, "Y's_neighbours_Å": "C 1.41, Ga 1.96, In 2.24", "other_bonds_changed": {"made": {"Ga–O": 4, "In–O": 4, "In–O(Y)": 1, "O–Zn": 5}, "parted": {"Ga–O": 1, "Ga(M)–O": 1, "In–O": 3, "In–O(X)": 1, "O–Zn": 4}}, "gap_at_Γ_eV": {"r²SCAN+rVV10": 1.09, "PBE0-D3(BJ)": 2.98}}, "atoms_about_M_at_the_top_Å": "Ga(M) 0.00 0.00 0.00; O 1.19 0.66 1.24; O -0.50 -1.52 1.07; O 0.86 -1.40 -1.09; O(X) -1.59 1.21 0.02; O 0.71 1.41 -1.31; H(H) -1.67 0.56 -1.04; O(Y) -1.67 -0.36 -1.74; H -2.63 -1.10 -0.15; Zn 1.00 -2.67 0.35; Zn -1.02 2.45 -1.79; C -2.89 -0.80 -1.18; Zn -0.41 -2.23 -2.30; Ga -3.28 1.36 0.81; H -3.63 0.01 -1.17; H -3.29 -1.65 -1.71; O -2.68 2.21 2.31; O -2.97 2.26 -2.12; Zn -1.04 0.09 -4.38; O -2.15 -2.93 -2.72; O -3.03 -0.15 -4.09", "rates": {"25 °C": {"log10_prefactor_per_s": 14.1, "log10_rate_once_there_per_s": 0.8, "log10_rate_at_1_bar_per_s": -42.1, "its_range_over_the_methods": [-52.4, -42.1], "free_energy_of_reaction_eV": 2.46}, "400 °C": {"log10_prefactor_per_s": 13.6, "log10_rate_once_there_per_s": 7.7, "log10_rate_at_1_bar_per_s": -17.1, "its_range_over_the_methods": [-21.6, -17.1], "free_energy_of_reaction_eV": 3.18}, "900 °C": {"log10_prefactor_per_s": 13.4, "log10_rate_once_there_per_s": 10.0, "log10_rate_at_1_bar_per_s": -8.4, "its_range_over_the_methods": [-11.0, -8.4], "free_energy_of_reaction_eV": 4.09}}}, "doubts": ["Some of these results are doubtful; see the notes after them."], "notes_on_the_results": {"doubts": ["With the gas taken from the path's start, the film relaxes to a form 0.67 eV over its first, so energies over the bare film may be too high by as much, and the barrier off by as much."]}}, {"cell": 3, "atoms_M_and_X": [8, 40], "chosen_for": "a low top", "outcome": "The path has one saddle. The molecule rests on another atom than M, and the barrier includes its move from there, where it may split more easily. With the rest of the film held, the reacting atoms have no unstable vibration at the top, so their softest stands in for it, and any rate is rougher.", "over_the_free_gas_and_the_bare_film_eV": {"before the top": {"r²SCAN+rVV10": 0.36, "r²SCAN": 0.92, "rev-vdW-DF2": 0.78, "PBE0-D3(BJ)": 0.48}, "top": {"r²SCAN+rVV10": 0.56, "r²SCAN": 1.12, "rev-vdW-DF2": 0.93, "PBE0-D3(BJ)": 0.73}, "products": {"r²SCAN+rVV10": 0.46, "r²SCAN": 1.02, "rev-vdW-DF2": 0.88, "PBE0-D3(BJ)": 0.61}}, "barrier_eV": {"r²SCAN+rVV10": 0.2, "r²SCAN": 0.21, "rev-vdW-DF2": 0.15, "PBE0-D3(BJ)": 0.24}, "r²SCAN+rVV10": {"zero-point_energies_to_add_eV": {"before the top": 0.12, "top": 0.04, "products": 0.12}, "bare_film": {"M's_neighbours_Å": "O 1.87, O 1.91, O 1.91, O 1.98, O 2.00", "X's_neighbours_Å": "Ga 1.81, Ga 1.91, In 2.14", "angles_at_X_from_M_degrees": [104, 105], "distances_Å": {"M–X": 1.91}, "Bader_charges": {"M": 1.94, "X": -1.28}, "gap_at_Γ_eV": {"r²SCAN+rVV10": 1.43, "PBE0-D3(BJ)": 3.34}}, "before the top": {"distances_Å": {"M–X": 1.95, "M–Y": 2.93, "Y–H": 1.01, "X–H": 1.58}, "Bader_charges": {"M": 1.94, "X": -1.29, "Y": -1.22, "H": 0.64}, "Y's_neighbours_Å": "H 1.01, C 1.42, Zn 2.10", "other_bonds_changed": {"made": {"Zn–O(Y)": 1}}, "gap_at_Γ_eV": {"r²SCAN+rVV10": 1.54, "PBE0-D3(BJ)": 3.46}}, "top": {"distances_Å": {"M–X": 2.15, "M–Y": 2.5, "Y–H": 1.29, "X–H": 1.11}, "Bader_charges": {"M": 1.95, "X": -1.31, "Y": -1.22, "H": 0.64}, "other_bonds_changed": {"made": {"Ga–O": 1, "Zn–O(Y)": 1}}, "gap_at_Γ_eV": {"r²SCAN+rVV10": 1.51, "PBE0-D3(BJ)": 3.39}}, "products": {"distances_Å": {"M–X": 2.64, "M–Y": 2.1, "Y–H": 1.52, "X–H": 1.0}, "Bader_charges": {"M": 1.95, "X": -1.32, "Y": -1.22, "H": 0.66}, "Y's_neighbours_Å": "C 1.42, Zn 1.98, Ga 2.10", "other_bonds_changed": {"made": {"Ga–O": 1, "Zn–O(Y)": 1}}, "gap_at_Γ_eV": {"r²SCAN+rVV10": 1.46, "PBE0-D3(BJ)": 3.33}}, "atoms_about_M_at_the_top_Å": "Ga(M) 0.00 0.00 0.00; O -1.08 -1.28 0.87; O 0.29 -0.72 -1.74; O -1.22 1.32 -0.69; O 1.47 -0.66 1.13; O(X) 0.63 1.71 1.13; H(H) 1.22 1.79 0.19; O(Y) 1.87 1.42 -0.86; Zn 1.94 0.30 -2.49; Ga -0.70 2.95 1.21; C 3.13 1.19 -0.26; In 1.79 0.79 2.77; H 3.10 1.27 0.83; O -2.19 1.94 1.88; H 3.50 0.20 -0.53; O 0.56 2.41 -3.32; H 3.85 1.92 -0.59; O 3.05 2.48 2.59; O -0.42 3.84 2.78; O 1.65 4.68 0.08; O 3.71 1.31 -3.08", "rates": {"25 °C": {"log10_prefactor_per_s": 14.0, "log10_rate_once_there_per_s": 10.5, "log10_rate_at_1_bar_per_s": -7.2, "its_range_over_the_methods": [-16.7, -7.2], "free_energy_of_reaction_eV": 1.15}, "400 °C": {"log10_prefactor_per_s": 13.3, "log10_rate_once_there_per_s": 11.7, "log10_rate_at_1_bar_per_s": -1.7, "its_range_over_the_methods": [-6.0, -1.7], "free_energy_of_reaction_eV": 1.92}, "900 °C": {"log10_prefactor_per_s": 13.1, "log10_rate_once_there_per_s": 12.2, "log10_rate_at_1_bar_per_s": 0.3, "its_range_over_the_methods": [-2.1, 0.3], "free_energy_of_reaction_eV": 2.91}}}}, {"cell": 3, "atoms_M_and_X": [11, 60], "chosen_for": "a low top", "outcome": "The path has one saddle. The barrier counts from another minimum of the molecule's, which lies 0.31 eV under the path's start. The molecule rests on another atom than M, and the barrier includes its move from there, where it may split more easily. The products' lowest form is 0.22 eV under the path's own end. M and X stay bonded in the products.", "over_the_free_gas_and_the_bare_film_eV": {"before the top": {"r²SCAN+rVV10": 0.35, "r²SCAN": 0.92, "rev-vdW-DF2": 0.77, "PBE0-D3(BJ)": 0.48}, "top": {"r²SCAN+rVV10": 0.82, "r²SCAN": 1.38, "rev-vdW-DF2": 1.23, "PBE0-D3(BJ)": 0.94}, "products": {"r²SCAN+rVV10": 0.46, "r²SCAN": 1.03, "rev-vdW-DF2": 0.89, "PBE0-D3(BJ)": 0.65}}, "barrier_eV": {"r²SCAN+rVV10": 0.47, "r²SCAN": 0.46, "rev-vdW-DF2": 0.47, "PBE0-D3(BJ)": 0.46}, "r²SCAN+rVV10": {"zero-point_energies_to_add_eV": {"before the top": 0.11, "top": 0.01, "products": 0.11}, "top's_imaginary_wavenumber_with_the_rest_of_the_film_held_per_cm": 244, "bare_film": {"M's_neighbours_Å": "O 1.84, O 1.84, O 1.86, O 1.87", "X's_neighbours_Å": "Ga 1.84, Ga 1.85, Ga 2.03", "angles_at_X_from_M_degrees": [114, 152], "distances_Å": {"M–X": 1.84}, "Bader_charges": {"M": 1.89, "X": -1.32}, "gap_at_Γ_eV": {"r²SCAN+rVV10": 1.43, "PBE0-D3(BJ)": 3.34}}, "before the top": {"distances_Å": {"M–X": 1.85, "M–Y": 4.51, "Y–H": 1.0, "X–H": 4.9}, "Bader_charges": {"M": 1.89, "X": -1.32, "Y": -1.25, "H": 0.66}, "Y's_neighbours_Å": "H 1.00, C 1.43, Zn 2.17", "gap_at_Γ_eV": {"r²SCAN+rVV10": 1.56, "PBE0-D3(BJ)": 3.47}}, "top": {"distances_Å": {"M–X": 1.94, "M–Y": 2.48, "Y–H": 1.2, "X–H": 1.21}, "Bader_charges": {"M": 1.89, "X": -1.31, "Y": -1.25, "H": 0.63}, "other_bonds_changed": {"made": {"In–O(Y)": 1}}, "gap_at_Γ_eV": {"r²SCAN+rVV10": 1.52, "PBE0-D3(BJ)": 3.43}}, "products": {"distances_Å": {"M–X": 2.03, "M–Y": 2.01, "Y–H": 3.61, "X–H": 0.99}, "Bader_charges": {"M": 1.93, "X": -1.3, "Y": -1.25, "H": 0.63}, "Y's_neighbours_Å": "C 1.41, Ga 2.01, Ga 2.17, In 2.54", "other_bonds_changed": {"made": {"Ga–O(Y)": 1}}, "gap_at_Γ_eV": {"r²SCAN+rVV10": 1.48, "PBE0-D3(BJ)": 3.38}}, "atoms_about_M_at_the_top_Å": "Ga(M) 0.00 0.00 0.00; O -1.00 -1.54 0.13; O 0.06 1.20 -1.39; O 1.79 -0.32 0.26; O(X) -0.36 1.01 1.61; H(H) -1.39 1.19 1.01; O(Y) -2.30 0.86 0.30; Zn 2.55 1.35 -0.37; H -1.92 2.00 -1.34; Ga -0.75 -0.11 3.09; Ga -2.86 -1.43 -0.10; C -2.75 1.76 -0.68; H -3.58 1.32 -1.24; O -0.12 3.78 1.41; Ga -0.46 2.78 2.98; H -3.20 2.66 -0.28; O -2.57 -0.37 3.27; O -2.41 2.82 2.21; O -4.28 -0.59 0.77; In -3.72 1.10 2.22; O -0.57 1.33 4.26; O -5.02 1.87 0.78", "rates": {"25 °C": {"log10_prefactor_per_s": 14.0, "log10_rate_once_there_per_s": 6.2, "log10_rate_at_1_bar_per_s": -11.1, "its_range_over_the_methods": [-20.5, -11.1], "free_energy_of_reaction_eV": 1.16}, "400 °C": {"log10_prefactor_per_s": 13.1, "log10_rate_once_there_per_s": 9.6, "log10_rate_at_1_bar_per_s": -3.5, "its_range_over_the_methods": [-7.7, -3.5], "free_energy_of_reaction_eV": 1.92}, "900 °C": {"log10_prefactor_per_s": 12.8, "log10_rate_once_there_per_s": 10.8, "log10_rate_at_1_bar_per_s": -0.7, "its_range_over_the_methods": [-3.1, -0.7], "free_energy_of_reaction_eV": 2.9}}}, "doubts": ["Some of these results are doubtful; see the notes after them."], "notes_on_the_results": {"doubts": ["The path's own end is only 0.13 eV under its top, so the way on to the products' lowest form may pass higher."]}}, {"cell": 3, "atoms_M_and_X": [11, 69], "chosen_for": "low products", "outcome": "The path has one saddle. The barrier counts from another minimum of the molecule's, which lies 0.71 eV under the path's start. The molecule rests on another atom than M, and the barrier includes its move from there, where it may split more easily. With the rest of the film held, the reacting atoms have no unstable vibration at the top, so their softest stands in for it, and any rate is rougher.", "over_the_free_gas_and_the_bare_film_eV": {"before the top": {"r²SCAN+rVV10": 0.36, "r²SCAN": 0.92, "rev-vdW-DF2": 0.78, "PBE0-D3(BJ)": 0.49}, "top": {"r²SCAN+rVV10": 1.11, "r²SCAN": 1.69, "rev-vdW-DF2": 1.49, "PBE0-D3(BJ)": 1.34}, "products": {"r²SCAN+rVV10": -0.08, "r²SCAN": 0.49, "rev-vdW-DF2": 0.36, "PBE0-D3(BJ)": 0.1}}, "barrier_eV": {"r²SCAN+rVV10": 0.76, "r²SCAN": 0.77, "rev-vdW-DF2": 0.72, "PBE0-D3(BJ)": 0.86}, "r²SCAN+rVV10": {"zero-point_energies_to_add_eV": {"before the top": 0.12, "top": 0.07, "products": 0.09}, "bare_film": {"M's_neighbours_Å": "O 1.84, O 1.84, O 1.86, O 1.87", "X's_neighbours_Å": "Ga 1.84, Ga 1.85, Zn 2.28", "angles_at_X_from_M_degrees": [111, 123], "distances_Å": {"M–X": 1.84}, "Bader_charges": {"M": 1.89, "X": -1.3}, "gap_at_Γ_eV": {"r²SCAN+rVV10": 1.43, "PBE0-D3(BJ)": 3.34}}, "before the top": {"distances_Å": {"M–X": 1.85, "M–Y": 4.31, "Y–H": 1.01, "X–H": 4.67}, "Bader_charges": {"M": 1.88, "X": -1.3, "Y": -1.22, "H": 0.64}, "Y's_neighbours_Å": "H 1.01, C 1.42, Zn 2.09", "other_bonds_changed": {"made": {"Zn–O(Y)": 1}}, "gap_at_Γ_eV": {"r²SCAN+rVV10": 1.54, "PBE0-D3(BJ)": 3.46}}, "top": {"distances_Å": {"M–X": 1.94, "M–Y": 2.56, "Y–H": 1.02, "X–H": 1.44}, "Bader_charges": {"M": 1.9, "X": -1.32, "Y": -1.25, "H": 0.64}, "other_bonds_changed": {"made": {"Ga–O(X)": 1, "In–O": 1, "Zn–O(Y)": 1}, "parted": {"Ga–O": 1}}, "gap_at_Γ_eV": {"r²SCAN+rVV10": 1.47, "PBE0-D3(BJ)": 3.42}}, "products": {"distances_Å": {"M–X": 3.07, "M–Y": 1.88, "Y–H": 1.61, "X–H": 1.0}, "Bader_charges": {"M": 1.9, "X": -1.32, "Y": -1.2, "H": 0.65}, "Y's_neighbours_Å": "C 1.42, Ga 1.88", "other_bonds_changed": {"made": {"Ga–O(X)": 1, "Ga–O": 1, "In–O": 1}, "parted": {"Ga–O": 2}}, "gap_at_Γ_eV": {"r²SCAN+rVV10": 1.56, "PBE0-D3(BJ)": 3.45}}, "atoms_about_M_at_the_top_Å": "Ga(M) 0.00 0.00 0.00; O 1.80 -0.28 0.29; O -1.13 -1.45 0.26; O -0.41 1.06 1.49; O(X) 0.06 0.05 -1.94; H(H) -0.49 1.33 -1.59; O(Y) -0.93 2.11 -1.11; H -2.54 0.82 -1.09; Zn 2.63 1.29 -0.48; C -2.30 1.85 -0.84; H -2.46 1.99 0.22; O 1.23 -2.58 -1.93; O 1.78 2.81 -1.24; Ga 1.42 -1.15 -3.16; Ga -0.46 0.63 -3.72; Zn 0.27 3.78 -0.55; H -2.97 2.54 -1.38; O 1.26 1.11 -4.06; O -0.43 -1.15 -4.23; Zn 1.48 2.88 -3.08; O -1.94 1.71 -3.72; O -1.51 4.53 -1.34; Zn -1.60 3.63 -3.14", "rates": {"25 °C": {"log10_prefactor_per_s": 13.6, "log10_rate_once_there_per_s": 0.9, "log10_rate_at_1_bar_per_s": -16.9, "its_range_over_the_methods": [-26.6, -16.9], "free_energy_of_reaction_eV": 0.59}, "400 °C": {"log10_prefactor_per_s": 13.3, "log10_rate_once_there_per_s": 7.7, "log10_rate_at_1_bar_per_s": -5.9, "its_range_over_the_methods": [-10.2, -5.9], "free_energy_of_reaction_eV": 1.35}, "900 °C": {"log10_prefactor_per_s": 13.2, "log10_rate_once_there_per_s": 10.0, "log10_rate_at_1_bar_per_s": -1.9, "its_range_over_the_methods": [-4.4, -1.9], "free_energy_of_reaction_eV": 2.32}}}}, {"cell": 3, "atoms_M_and_X": [15, 85], "chosen_for": "being typical", "outcome": "Once put beside the bond, the molecule falls apart with no barrier. It was let go from a structure that the potential had relaxed with the molecule held together, which is no minimum, and which r²SCAN+rVV10 at 400 eV puts about 2.5 eV over the free gas. M and X stay bonded in the products.", "over_the_free_gas_and_the_bare_film_eV": {"products": {"r²SCAN+rVV10": 1.88, "r²SCAN": 2.43, "rev-vdW-DF2": 2.43, "PBE0-D3(BJ)": 1.96}}, "r²SCAN+rVV10": {"zero-point_energies_to_add_eV": {"products": 0.15}, "bare_film": {"M's_neighbours_Å": "O 1.80, O 1.85, O 1.85, O 1.88", "X's_neighbours_Å": "Ga 1.85, Zn 2.09, In 2.17", "angles_at_X_from_M_degrees": [112, 119], "distances_Å": {"M–X": 1.85}, "Bader_charges": {"M": 1.86, "X": -1.3}, "gap_at_Γ_eV": {"r²SCAN+rVV10": 1.43, "PBE0-D3(BJ)": 3.34}}, "products": {"distances_Å": {"M–X": 1.91, "M–Y": 2.05, "Y–H": 2.2, "X–H": 0.98}, "Bader_charges": {"M": 1.93, "X": -1.28, "Y": -1.24, "H": 0.61}, "Y's_neighbours_Å": "C 1.40, Ga 2.05, Zn 2.08, Zn 2.15", "other_bonds_changed": {"made": {"O–Zn": 1, "Zn–O(Y)": 2}, "parted": {"O–Zn": 3, "O(X)–Zn": 1}}, "gap_at_Γ_eV": {"r²SCAN+rVV10": 1.49, "PBE0-D3(BJ)": 3.42}}, "atoms_about_M_in_the_products_Å": "Ga(M) 0.00 0.00 0.00; O 1.01 -1.49 -0.19; O 0.41 1.50 1.07; O(X) -1.68 -0.26 -0.87; O 0.62 1.11 -1.42; O(Y) -1.26 -0.46 1.55; H(H) -2.19 -0.93 -0.38; H 0.49 -0.39 2.63; Ga 0.45 2.78 -0.38; C -0.50 -0.86 2.66; Zn -1.30 1.65 1.97; Zn 2.50 -0.87 -1.27; H -0.42 -1.95 2.73; O -0.28 -1.11 -3.23; In -2.97 1.44 -1.06; In -1.37 -3.29 -0.93; H -1.03 -0.59 3.58; Zn -3.04 -1.51 1.78; O -3.27 -2.42 0.11; Ga -2.13 -1.27 -3.32; O -3.50 -0.30 -2.61; O -2.54 -2.88 -2.58; O -3.71 -0.04 2.87; O -4.66 0.54 -0.10; In -4.70 -1.46 -1.12", "rates": {"25 °C": {"free_energy_of_reaction_eV": 2.62}, "400 °C": {"free_energy_of_reaction_eV": 3.41}, "900 °C": {"free_energy_of_reaction_eV": 4.43}}}}], "run_times": ["r²SCAN+rVV10 relaxation of the film alone, in VASP, 3 runs (105 atoms): 842 to 3,823 s each on 16 vCPUs (AMD EPYC).", "a search for the reaction's paths with the learned potential PET-MAD and D3(BJ), 3 runs (111 atoms): 3,079 to 5,296 s each on 8 vCPUs (Intel Xeon).", "r²SCAN+rVV10 search for the saddle and its two sides, in VASP, with the learned potential PET-MAD choosing the steps, 6 runs (111 atoms): 1,447 to 7,615 s each on 16 vCPUs (AMD EPYC).", "r²SCAN+rVV10 relaxation of the products, in VASP, with the learned potential PET-MAD choosing the steps, 6 runs (111 atoms): 580 to 996 s each on 16 vCPUs (AMD EPYC).", "single points in r²SCAN+rVV10, then rev-vdW-DF2, then r²SCAN, then PBE0-D3(BJ), in VASP, 17 runs (6 to 111 atoms): 226 to 18,461 s each on 16 vCPUs (AMD EPYC, Intel Xeon).", "r²SCAN+rVV10 vibrations of the reacting atoms, by finite differences, in VASP, 20 runs (105 to 111 atoms): 2,346 to 18,226 s each on 16 vCPUs (AMD EPYC, Intel Xeon).", "r²SCAN+rVV10 single points with no spin, opposed spins and as a triplet, in VASP, 10 runs (111 atoms): 1,571 to 5,089 s each on 16 vCPUs (AMD EPYC, Intel Xeon).", "r²SCAN+rVV10 relaxation of the film once the gas is taken out, in VASP, with the learned potential PET-MAD choosing the steps, 6 runs (105 atoms): 1,363 to 9,354 s each on 16 vCPUs (AMD EPYC, Intel Xeon).", "r²SCAN+rVV10 relaxation and vibrations of the free gas, in VASP (6 atoms): 964 s on 16 vCPUs (AMD EPYC)."]}